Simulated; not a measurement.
{"formula": "HoRh3C", "space_group": "Pm-3m", "property": "Seebeck coefficient against doping and temperature", "of": {"carriers": "holes"}, "method": {"name": "Boltzmann equation at a constant relaxation time, on r²SCAN's bands with spin–orbit coupling", "program": "VASP 6.6.1 and BoltzTraP2 26.3.1", "known_error": "In our tests on six undoped semimetals at 300 K, it had the wrong sign in four, and missed the measured coefficients by 9 to 177 μV/K. In later tests with our DFT code on ScAs and WSi₂, whose bands overlap by over 1 eV, it had the right signs, and missed their small coefficients by up to 7 μV/K. Our only test on a doped crystal whose bands overlap by over 0.1 eV in r²SCAN was Cu₃SbSe₄, which is really a semiconductor, and there it missed measured coefficients by up to 340 μV/K."}, "notes": ["The bands are VASP's, with its own PAW files, since our DFT code can't give spin–orbit coupling with the PAW files that we made to hold 4f in the core. So their gap without the coupling can differ from the ground state's.", "Each mass is that of one parabolic band with as many holes and the same conductivity or Seebeck coefficient. Those are of the holes alone, and count the undoped crystal's own among them.", "While one sign of carrier conducts, the coefficient depends on how the relaxation time changes with energy, and not on its length. The second set of values has scattering in proportion to the density of states, which in doped crystals missed measurements by more, nearly always falling short, and sometimes had the wrong sign. Among undoped semimetals it had the measured sign in CoSi, NbP, NbAs, TaAs and ScAs, but on r²SCAN's bands not in Fe₂VAl.", "Doping only moves the Fermi level in the static crystal's bands, which is crude at 10²¹ per cm³. Phonon drag and polarons are left out, and whether the crystal can be so doped or so heated isn't calculated.", "The remaining notes are on the crystal's structure and ground state.", "Ho is calculated as trivalent, with its 4f electrons held in the core, so their moment and levels are left out. Its PAW file is pslibrary's, regenerated with an added f projector that was set by agreement with VASP."], "caution": "Some of these results are doubtful; see the notes after them.", "structure": {"cell": {"a": 4.136}, "sites": [["Ho", "1a", 0, 0, 0], ["Rh", "3c", 0, 0.5, 0.5], ["C", "1b", 0.5, 0.5, 0.5]], "relaxed_in": "r²SCAN", "starting_structure": "a calculated one from the Materials Project"}, "values": {"net_doping_per_cm3": [1e+18, 1e+19, 1e+20, 1e+21], "seebeck_coefficient_microvolt_per_K": {"300 K": [-10, -10, -9, 24], "600 K": [-12, -12, -9, 32], "900 K": [-5, -5, -1, 35]}, "seebeck_coefficient_with_scattering_by_density_of_states_microvolt_per_K": {"300 K": [12, 12, 16, -46], "600 K": [31, 31, 33, -6], "900 K": [25, 25, 24, -1]}, "conductivity_over_relaxation_time_1e18_per_ohm_m_s": {"300 K": [76, 76, 74, 77], "600 K": [78, 78, 77, 81], "900 K": [85, 85, 84, 88]}, "undoped_seebeck_coefficient_microvolt_per_K": {"300 K": -10, "600 K": -12, "900 K": -5}, "undoped_seebeck_coefficient_with_scattering_by_density_of_states_microvolt_per_K": {"300 K": 12, "600 K": 31, "900 K": 25}, "undoped_conductivity_over_relaxation_time_1e18_per_ohm_m_s": {"300 K": 76, "600 K": 78, "900 K": 85}, "undoped_carriers_of_each_sign_per_cm3": {"300 K": 6.1e+20, "600 K": 6.5e+20, "900 K": 8e+20}, "fermi_level_below_the_valence_band_top_eV": {"300 K": [0.92, 0.92, 0.94, 1.1], "600 K": [0.93, 0.93, 0.94, 1.06], "900 K": [0.92, 0.93, 0.94, 1.03]}, "conductivity_mass_in_electron_masses": {"300 K": [0.31, 0.31, 0.31, 0.38], "600 K": [0.32, 0.32, 0.32, 0.42], "900 K": [0.37, 0.37, 0.38, 0.49]}, "seebeck_mass_in_electron_masses": {"300 K": [0.25, 0.25, 0.25, 0.9], "600 K": [0.33, 0.33, 0.35, 0.88], "900 K": [0.5, 0.5, 0.53, 0.96]}, "highest_power_factor_over_relaxation_time_1e10_W_per_m_K2_s": {"300 K": 4.5, "600 K": 8.2, "900 K": 11}, "doping_at_that_power_factor_per_cm3": {"300 K": 1e+21, "600 K": 1e+21, "900 K": 1e+21}, "seebeck_coefficient_at_that_power_factor_microvolt_per_K": {"300 K": 24, "600 K": 32, "900 K": 35}, "overlap_of_these_bands_eV": 1.05}, "ground_state": {"method": "r²SCAN", "program": "our DFT code", "energy_above_hull_meV_per_atom": 20, "magnetic_order_without_4f_moments": "none"}, "notes_on_the_results": {"notes": ["The undoped crystal's own electrons and holes change the coefficient by 10 μV/K or more up to 10²⁰ per cm³ at 300 K, up to 10²¹ at 600 K and up to 10²¹ at 900 K, and the second set's often at heavier doping and lower temperature too. Those values, of which some even have their sign reversed, hang on the overlap, and on giving electrons and holes the same relaxation time. r²SCAN can close a real gap. In our DFT code and without spin–orbit coupling, HSE06 gives these bands no gap.", "The bands have an overlap of 1.05 eV, against an overlap of 1.30 eV without spin–orbit coupling. A narrow gap or an overlap can change much with the method, and these results with it. The 4f electrons of Ho are held in the core. That leaves out their moments, which would scatter the carriers, and their levels, which may lie in the gap and trap them.", "Within 0.3 eV of their top, the valence bands have maxima at R (one valley). Valleys with a barrier of under 15 meV between them count as one.", "BoltzTraP2 interpolated the bands from 633 k-points that symmetry leaves distinct, and misses further points in and around the overlap by about 1 meV.", "If the real crystal has a gap, even HSE06 may leave it too narrow or closed, since the structure was relaxed without one, which can move the bonds that set it.", "The undoped values hang on the overlap, and the coefficient above all on the assumption that electrons and holes have the same relaxation time. At 300, 600 and 900 K the two sets disagree even in its sign, so the bands alone don't settle it.", "The highest power factor is sought among the dopings of 10¹⁷ to 10²¹ per cm³ that give the coefficient the carriers' own sign, and leave the Fermi level within 0.5 eV of the overlap. At 300, 600 and 900 K it is still rising at one of those limits. At 300, 600 and 900 K its coefficient is under 100 μV/K in size, so the carriers' own conduction of heat would leave a poor thermoelectric."]}, "run_times": {"this_property": ["VASP, r²SCAN single point, 2 runs (5 atoms): 16 s (5×5×5 k-mesh, light settings) and 40 s (686 k-points) on 4 vCPUs (Intel Xeon).", "VASP, r²SCAN single point with band energies (5 atoms, 686 k-points, bands at 78 k-points): 88 s on 4 vCPUs (Intel Xeon).", "VASP, r²SCAN+SOC single point with band energies, 4 runs (5 atoms, 686 k-points): from 4.3 min (bands at 35 k-points) to 14 min (bands at 250 k-points) on 16 vCPUs, summing to 40 min.", "BoltzTraP2, band interpolation and Boltzmann transport (5 atoms, 18 bands, 633 irreducible k-points): 55 s on 4 vCPUs (AMD EPYC).", "BoltzTraP2, band interpolation and search for valleys (5 atoms, 18 bands, 633 irreducible k-points): 43 s on 4 vCPUs (AMD EPYC).", "Together these used 11 vCPU-hours."]}}